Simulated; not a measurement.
{"formula": "GaTa(PO4)2(SO4)", "space_group": "Cc", "property": "electronic permittivity and Born charges", "method": {"name": "HSE06 perturbation theory, with the ions held, on the structure from r²SCAN", "program": "dft", "known_error": "In our tests of HSE06 on 19 crystals without moments, the electronic permittivity was typically 2% from the measured one, and at worst 35% too low."}, "notes": ["The indices and the reflectance, at normal incidence, hold well below the gap and above the vibrations, and the polarisability is by Clausius and Mossotti's relation. A single permittivity is a mean over directions, and the single index and the reflectance follow from the mean electronic permittivity. The principal indices are listed lowest first, and the birefringence is their spread.", "Tensors have x along a and y in the plane of a and b, and a Born tensor is that of the atom at its site's listed position, with a row for each direction of the field. An element's sites are numbered in the structure's order.", "The values leave out spin–orbit coupling.", "The remaining notes are on the crystal's structure and ground state.", "In a wide-gap oxide of Ti, V, Nb, Ta, Mo or W, the gap in r²SCAN is typically 0 to 15% below the measured edge of absorption, by our tests."], "caution": "Some of these results are doubtful; see the notes after them.", "values": {"electronic_permittivity": 2.77, "refractive_index": 1.66, "principal_refractive_indices": [1.645, 1.667, 1.678], "birefringence": 0.033, "reflectance_below_the_gap": 0.062, "electronic_polarisability_Å3_per_formula_unit": 20.3, "electronic_permittivity_tensor": [[2.81, 0, 0.03], [0, 2.78, 0], [0.03, 0, 2.71]], "born_charges_e": [{"site": "Ga", "mean": 3.74, "tensor": [[3.81, 0.23, 0.18], [-0.25, 3.8, 0.01], [-0.17, -0.08, 3.62]]}, {"site": "Ta", "mean": 6.68, "tensor": [[6.8, 0.14, 0.45], [0.04, 6.61, -0.17], [-0.2, 0.15, 6.64]]}, {"site": "P1", "mean": 4.25, "tensor": [[4.05, -0.5, -0.67], [-0.26, 4.53, 0.65], [-0.75, 0.7, 4.15]]}, {"site": "P2", "mean": 4.24, "tensor": [[4.88, -0.1, 0.58], [-0.12, 3.87, -0.08], [1.35, 0.59, 3.97]]}, {"site": "S", "mean": 4.24, "tensor": [[4.1, -0.31, -0.55], [-0.36, 4.66, 0.64], [0.22, 1.23, 3.96]]}, {"site": "O1", "mean": -1.78, "tensor": [[-2.14, -0.84, 0.62], [-0.8, -1.81, 0.33], [0.72, 0.39, -1.4]]}, {"site": "O2", "mean": -1.68, "tensor": [[-1.18, -0.24, -0.12], [-0.12, -1.89, -0.67], [-0.03, -0.61, -1.96]]}, {"site": "O3", "mean": -2.24, "tensor": [[-2.41, -0.98, -1.7], [-0.83, -1.58, -0.94], [-1.49, -0.91, -2.74]]}, {"site": "O4", "mean": -1.53, "tensor": [[-1.58, 0.45, -0.72], [0.52, -1.27, 0.44], [-0.71, 0.28, -1.75]]}, {"site": "O5", "mean": -2.16, "tensor": [[-1.06, -0.23, 0.22], [0.04, -2.7, 1.78], [0, 1.62, -2.71]]}, {"site": "O6", "mean": -2.34, "tensor": [[-3.14, 1.55, 1.1], [1.73, -2.2, -0.84], [1.56, -1.05, -1.67]]}, {"site": "O7", "mean": -1.91, "tensor": [[-2.0, 0.64, 1.27], [0.8, -1.38, -0.92], [1.08, -0.71, -2.35]]}, {"site": "O8", "mean": -2.16, "tensor": [[-0.95, -0.48, 0.21], [-0.41, -4.01, 1.27], [0.15, 1.58, -1.53]]}, {"site": "O9", "mean": -1.59, "tensor": [[-2.38, -0.61, -0.31], [-0.66, -1.26, -0.26], [-0.58, -0.43, -1.13]]}, {"site": "O10", "mean": -2.29, "tensor": [[-3.75, -1.15, -1.23], [-0.88, -1.37, -0.36], [-1.53, -0.66, -1.73]]}, {"site": "O11", "mean": -1.79, "tensor": [[-1.24, -0.25, 0.01], [-0.28, -2.77, 0.6], [-0.04, 0.78, -1.36]]}, {"site": "O12", "mean": -1.69, "tensor": [[-1.83, 0.35, 0.65], [0.2, -1.24, -0.27], [0.42, -0.39, -2.0]]}]}, "structure": {"cell": {"a": 14.775, "b": 8.542, "c": 8.824, "beta": 124.33}, "sites": [["Ga", "4a", -0.0072, 0.2483, -0.0009], ["Ta", "4a", 0.215, 0.2583, 0.6424], ["P", "4a", 0.0943, 0.4707, 0.8118], ["P", "4a", 0.4628, 0.408, 0.8044], ["S", "4a", 0.2521, 0.1069, 0.3246], ["O", "4a", 0.0398, 0.3662, 0.8717], ["O", "4a", 0.0169, 0.4281, 0.1505], ["O", "4a", 0.0699, 0.1697, 0.4669], ["O", "4a", 0.1487, 0.1712, 0.1773], ["O", "4a", 0.1832, 0.4263, 0.4755], ["O", "4a", 0.1653, 0.369, 0.7677], ["O", "4a", 0.2683, 0.1278, 0.5055], ["O", "4a", 0.2526, 0.0671, 0.8027], ["O", "4a", 0.3408, 0.1749, 0.3207], ["O", "4a", 0.3662, 0.3262, 0.8005], ["O", "4a", 0.4633, 0.4199, 0.3367], ["O", "4a", 0.448, 0.3764, 0.6239]], "relaxed_in": "r²SCAN", "starting_structure": "a calculated one from the Materials Project"}, "ground_state": {"method": "r²SCAN", "program": "dft", "energy_above_hull_meV_per_atom": 10, "magnetic_order": "none"}, "notes_on_the_results": {"notes": ["The structure's stability wasn't tested in HSE06. In r²SCAN a vibration at Γ is imaginary, at 34i cm⁻¹."]}, "run_times": {"this_property": ["HSE06 single point (34 atoms, 9 k-points): 56 s on 16 vCPUs (Intel Xeon).", "HSE06 DFPT permittivity and Born charges with their ground state (34 atoms, 9 k-points, further k-points of its own for the field's response): 3.7 min on 16 vCPUs (Intel Xeon).", "Together these used 75 vCPU-minutes."]}}